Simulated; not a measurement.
{"formula": "EuPdIn4", "space_group": "Cmcm", "property": "magnetic ground state among collinear orders", "method": {"name": "r²SCAN", "program": "dft", "known_error": "On compounds whose moments are Eu's in our tests, it told rightly whether a magnet has a net moment or is an antiferromagnet in 40 of 65, gave a net moment to 25 of the 51 antiferromagnets, and gave moments to all 6 that have no magnetic order. Its competing phases and elements may have used one too. Put on one zero, their energies agreed within 0.13 meV per atom in nine of ten, but about one magnetic run in fifty ended in another state."}, "notes": ["The moments are spins alone, and a site's is that within a sphere whose radius is about 0.4 of its atom's shortest bond.", "r²SCAN puts Eu's filled 4f levels too high, which narrows the gap of a compound of divalent Eu or closes it, and its volume can be 5% too small.", "r²SCAN can choose the wrong magnetic order in a metal."], "caution": "Some of these results are doubtful; see the notes after them.", "structure": {"cell": {"a": 4.562, "b": 17.089, "c": 7.363}, "sites": [["Eu", "4c", 0, 0.3777, 0.25], ["Pd", "4c", 0, 0.7235, 0.25], ["In", "4a", 0, 0, 0], ["In", "4c", 0, 0.5679, 0.25], ["In", "8f", 0, 0.1839, 0.0478]], "relaxed_in": "r²SCAN", "starting_structure": "a calculated one from the Materials Project"}, "values": {"magnetic_order": "antiferromagnetic", "kind_of_order_is_decided_in_this_method": true, "net_moment_μB_per_formula_unit": 0.0, "site_moments_μB": {"Eu": [6.85, -6.85]}, "list_of_orders": [{"order": "the ground state's order (spins opposed in all of the Eu–Eu pairs at 4.59 Å, half at 5.57 Å and half at 6.14 Å)", "energy_meV_per_magnetic_atom": -13.8}, {"order": "spins opposed in all of the Eu–Eu pairs at 4.59 Å, none at 5.57 Å and half at 6.14 Å", "energy_meV_per_magnetic_atom": -9.3}, {"order": "spins opposed in none of the Eu–Eu pairs at 4.59 Å, all at 5.57 Å and all at 6.14 Å", "energy_meV_per_magnetic_atom": -8.6}, {"order": "spins opposed in none of the Eu–Eu pairs at 4.59 Å, all at 5.57 Å and none at 6.14 Å", "energy_meV_per_magnetic_atom": -7.3}, {"order": "parallel spins", "energy_meV_per_magnetic_atom": 0}]}, "ground_state": {"method": "r²SCAN", "program": "dft", "energy_above_hull_meV_per_atom": 0}, "notes_on_the_results": {"notes": ["By their coarse meshes of k-points, the list's energies can be several meV off.", "Spins are opposed in all of the Eu–Eu pairs at 4.56 Å and in half at 5.57 Å. The spins form (111) layers 1.0 to 2.8 Å apart, two up and two down.", "This is the lowest state found from eight collinear starts. The list's distances and energies, per Eu, are from rougher runs with fewer k-points, on the structure relaxed from parallel spins. With the two compared states relaxed and with the full k-points, this state lies 13.1 meV per Eu below parallel spins. The list leaves out further states, from −4.9 up."]}}